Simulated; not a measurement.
{"material": "amorphous Hf oxynitride with 39% N", "nominal_atomic_percent": {"Hf": 37.4, "N": 24.41, "O": 38.18}, "how_its_cells_were_made": "The learned potential PET-MAD-S 1.6 cooled 6 melts of about 98 atoms (starting temperature 4300 to 4500 K) at 94 to 300 K/ps, with its pressure corrected to DFT's, to 45% of their starting temperature, and then to 300 K in a few ps. VASP, in r²SCAN+rVV10 without spin, then relaxed each glass's atoms and volume at 0 K. Springs kept the hot anions from pairing. So fast a quench leaves more disorder than a real glass has, and the composition may really crystallise or unmix.", "cell": "Number 6 of 6. One cell's values scatter about the glass's.", "atoms_in_the_cell": {"Hf": 37, "N": 24, "O": 38}, "structure": {"method": "A learned potential's quench, last relaxed in r²SCAN+rVV10 by our DFT code.", "cubic_cell_side_angstrom": 10.765, "positions_angstrom": {"Hf": [[8.36, 8.7, 3.77], [4.85, 2.67, 5.99], [4.93, 7.88, 9.52], [2.54, 5.6, 1.01], [2.69, 8.8, 6.38], [2.42, 8.62, 0.65], [7.54, 6.08, 1.2], [6.95, 2.5, 10.73], [9.61, 1.81, 8.82], [10.04, 4.55, 10.76], [8.87, 10.56, 1.1], [5.62, 8.54, 1.82], [0.8, 8.58, 3.51], [4.65, 5.64, 7.15], [0.23, 5.55, 3.12], [2.01, 0.94, 8.22], [1.71, 6.47, 8.71], [7.83, 1.0, 6.22], [3.77, 5.96, 4.05], [3.92, 3.23, 9.44], [2.05, 3.88, 6.93], [6.68, 3.11, 2.97], [2.66, 0.47, 3.44], [5.13, 0.12, 8.36], [5.55, 10.71, 4.42], [10.54, 9.33, 8.48], [1.33, 1.99, 0.48], [7.04, 5.44, 5.01], [6.4, 8.35, 6.41], [10.04, 2.36, 3.03], [7.38, 4.5, 8.23], [7.83, 7.75, 9.19], [10.35, 7.48, 0.48], [10.0, 6.81, 6.37], [0.15, 0.46, 5.58], [4.32, 0.66, 0.84], [9.89, 3.59, 6.15]], "N": [[3.48, 2.31, 7.58], [10.43, 7.05, 4.35], [3.09, 4.87, 8.44], [7.3, 9.85, 5.22], [1.27, 7.22, 1.86], [5.88, 3.74, 9.42], [1.04, 8.41, 9.92], [0.44, 5.17, 7.16], [7.32, 9.83, 2.27], [8.73, 6.15, 10.09], [6.19, 9.18, 8.36], [5.92, 1.11, 6.86], [9.54, 5.85, 1.71], [4.33, 9.39, 0.09], [3.47, 4.53, 5.65], [6.13, 4.26, 6.51], [0.85, 5.73, 10.42], [0.6, 2.19, 6.95], [4.48, 10.24, 2.72], [8.43, 2.73, 7.34], [6.36, 6.55, 8.1], [9.08, 8.14, 7.65], [6.38, 7.5, 0.14], [2.91, 1.27, 10.08]], "O": [[0.22, 3.58, 1.65], [10.57, 0.96, 1.5], [10.72, 3.93, 4.3], [2.31, 5.05, 2.97], [0.88, 1.41, 3.94], [9.15, 9.09, 10.3], [7.01, 7.18, 2.85], [5.29, 6.72, 5.43], [8.33, 0.95, 10.22], [7.89, 7.3, 5.32], [2.57, 7.49, 4.74], [7.03, 4.2, 1.22], [0.32, 0.43, 9.43], [4.68, 9.32, 5.71], [10.02, 9.75, 4.47], [3.93, 1.29, 4.75], [5.61, 1.11, 10.02], [5.6, 2.09, 1.55], [8.64, 5.24, 6.48], [3.58, 7.44, 7.73], [4.16, 7.0, 2.21], [5.52, 4.63, 3.7], [2.79, 1.65, 1.88], [3.33, 10.17, 7.87], [1.08, 10.19, 7.09], [1.82, 9.94, 4.82], [6.49, 1.81, 4.51], [8.27, 1.95, 2.05], [9.87, 8.87, 2.07], [2.81, 3.75, 0.32], [3.28, 6.88, 10.37], [1.8, 9.83, 2.11], [9.32, 1.73, 4.94], [0.3, 2.97, 9.78], [8.14, 4.12, 3.95], [8.56, 3.46, 9.78], [0.95, 7.8, 7.24], [9.36, 0.18, 7.34]]}}, "density": {"method": "The volume that VASP's r²SCAN+rVV10 gave after the learned potential's quench.", "known_error": "It was 4% from the measured density (root mean square) in 45 oxide glasses and dense films.", "g_per_cm3": 10.0}, "thermal_conductivity": {"method": "Calculated by the harmonic theory of Allen and Feldman, in r²SCAN+rVV10 without spin, by our plane-wave PAW DFT code. That relaxed the cell's atoms again at its volume, to 0.003 eV/Å, and found its force constants by perturbation theory, at 500 eV and Γ. They were interpolated to 4×4×4 wavevectors, with the long-ranged forces of the Born charges. A mode's diffusivity sums its couplings to the others by the heat flux, and we gave that sum's delta function a Gaussian's standard deviation of 1.2 meV, which is four spacings of the lower half of the modes. The modes have Bose–Einstein statistics, and the structure is frozen at every temperature. Anharmonicity, the long free paths of sound waves, any electrons' heat and a film's interfaces are left out.", "known_error": "It usually reads low, and it failed its check on films. For about 55 bulk oxide glasses at room temperature, it gave a median 0.8 of the measured value, and 0.65 to 1.1 for eight in ten. About a quarter of those were measured as diffusivities, which we multiplied by our own heat capacities. For 19 oxide and nitride films the median was 0.8 too, but that range was 0.5 to 1.6, and it predicted the changes between one laboratory's films no better than assuming none. In–Zn and In–Ga–Zn oxides read 0.45 to 0.75, and no oxide of Hf or Zr could be checked. Other temperatures are nearly unchecked, and the cold values can be much lower still, as Si₃N₄'s was at 100 K.", "at_300_k_w_per_m_k": 0.878, "along_x_y_and_z_at_300_k_w_per_m_k": [0.937, 0.853, 0.843], "by_temperature_w_per_m_k": {"100 K": 0.446, "150 K": 0.603, "200 K": 0.724, "250 K": 0.813, "300 K": 0.878, "400 K": 0.959, "500 K": 1.01, "600 K": 1.03}}, "dielectric_response": {"method": "Perturbation theory in r²SCAN+rVV10 by our DFT code, on a shifted 2×2×2 mesh, with the ions' part from the harmonic modes at Γ. One soft mode can dominate that part in a cell.", "known_error": "These weren't themselves checked against measurements. In 356 oxide cells both constants were a median 2% above those of a method in VASP, whose static constant erred by about 25% against measured oxides. That one was 1.6 to 1.8 times too high for five of nine films with much La or Zr, and only 0.4 to 0.6 of the four highest measured constants, those of Nb₂O₅, SrTa₂O₆, LaLuO₃ and a bismuth borate.", "electronic_dielectric_constant": 5.7, "static_dielectric_constant": 27.6, "mean_born_charges_e": {"Hf": 4.92, "N": -3.3, "O": -2.71}}, "notes_on_the_results": {"remarks": ["3 of the 6 melts showed Bragg peaks at first, and ended amorphous only when cooled again, faster."]}, "run_times": ["r²SCAN+rVV10 relaxation, perturbation theory with a field and Allen–Feldman sums in our DFT code (99 atoms): 992 s on 16 vCPUs (AMD EPYC)."]}